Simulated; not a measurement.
{"formula": "Ag3WO3F3", "space_group": "R3", "property": "spin–orbit splittings at the band edges", "method": {"name": "r²SCAN with spin–orbit coupling", "program": "dft", "known_error": "In our tests on 11 semiconductors with no atom heavier than tellurium, r²SCAN's split-off energies were typically 5% under the measured ones (in Carrier and Wei, arXiv:cond-mat/0403409), while its gaps are usually too narrow, and its spin splittings have had only one test against measurement (Sakano et al., arXiv:1205.3005)."}, "notes": ["The bands, and so the gap, were made self-consistent with spin–orbit coupling, with no atom moved.", "Coordinates of k are in the reciprocal axes of the conventional cell.", "The remaining notes are on the crystal's structure and ground state.", "r²SCAN puts Cu's and Ag's filled d levels too high, so such a compound's gap is typically 0.8 to 1.5 eV too narrow, and can close."], "caution": "The crystal's structure or ground state is in some doubt; see the notes after the results.", "values": {"r²SCAN_gap_without_the_coupling_eV": 1.95, "r²SCAN_gap_with_the_coupling_eV": 1.88, "valence_top_at": "near k = (0.65, −0.33, 0.54)", "conduction_bottom_at": "Γ", "valence_spin_splitting_meV": 72, "conduction_spin_splitting_meV": 0, "conduction_spin_splitting_coefficient_α_eV_Å": "under 0.05"}, "structure": {"cell": {"a": 5.949, "c": 13.728}, "sites": [["Ag", "3a", 0, 0, 0], ["Ag", "3a", 0, 0, 0.2253], ["Ag", "3a", 0, 0, 0.4865], ["W", "3a", 0, 0, 0.7554], ["O", "9b", 0.0261, 0.2817, 0.8123], ["F", "9b", 0.0957, 0.6925, 0.3183]], "relaxed_in": "r²SCAN", "starting_structure": "a calculated one, made by putting other elements into a structure from the Materials Project or the Crystallography Open Database and relaxing it with the learned potential PET-OMat"}, "ground_state": {"method": "r²SCAN", "program": "dft", "energy_above_hull_meV_per_atom": 0, "magnetic_order": "none"}, "notes_on_the_results": {"notes": ["Without the coupling, neither edge is a threefold level that lies clear of the other bands, so no split-off energy is given.", "Spins at the valence edge: the band's two branches lie 72 meV apart, with their spins along [0 0 1]. The edge is a valley away from the k-points at which time reversal makes them meet, so it has no linear coefficient. Of such points the band comes nearest to the edge at the zone-boundary point k = (0, 0.5, 1), 121 meV lower, near which its branches part by 2αk, with α of 0.20 eV Å roughly along [3 1 1], 0.11 along [0 1 0], and next to nothing at right angles to both.", "Spins at the conduction edge: the band's two branches lie within 1 meV of each other. Near Γ they have no splitting that is linear in k, or one with a coefficient under 0.05 eV Å. The fit gives about 0.011, which is too small to be resolved here.", "The remaining notes are on the crystal's structure and ground state.", "The crystal's relaxation moved far from the starting structure."]}, "run_times": {"this_property": ["r²SCAN+SOC single point with band energies (10 atoms, 4×4×4 k-mesh, with a search for the band edges over many further k-points): 17 s on 16 vCPUs (AMD EPYC)."]}}